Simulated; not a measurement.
{"formula": "FePO4·2H2O", "space_group": "P2_1/c", "property": "band gap and magnetic moments under pressure", "method": {"name": "r²SCAN+U (U = 2.5 eV on Fe), from cells of slightly less and more volume with the shape and atoms relaxed, at 0 K", "program": "dft", "known_error": "In our tests of r²SCAN on nine mostly stiff crystals without moments, the gap's dE/d ln V was on average 1.0 eV from the measured one and its dE/dP 7 meV per GPa, though a soft crystal's error per GPa can be many times that, and those tests say nothing of a magnet's slopes."}, "notes": ["The remaining notes are on the crystal's structure and ground state.", "In our tests on oxides, the gap in r²SCAN with a U missed measured ones by 0.5 eV on average, and was about as often too wide as too narrow.", "r²SCAN+U can choose the wrong magnetic order, or give one to a crystal that really has none."], "caution": "The crystal's structure or ground state is in some doubt; see the notes after the results.", "structure": {"cell": {"a": 5.26, "b": 10.019, "c": 9.917, "beta": 119.45}, "sites": [["Fe", "4e", 0.1245, 0.1749, 0.2097], ["H", "4e", 0.0898, 0.0372, 0.7471], ["H", "4e", 0.3483, 0.1567, 0.519], ["H", "4e", 0.3618, 0.5582, 0.2958], ["H", "4e", 0.4072, 0.6846, 0.0239], ["P", "4e", 0.2625, 0.6432, 0.673], ["O", "4e", 0.0591, 0.6721, 0.7402], ["O", "4e", 0.1438, 0.7081, 0.5124], ["O", "4e", 0.1488, 0.5575, 0.2506], ["O", "4e", 0.2869, 0.0093, 0.1632], ["O", "4e", 0.4036, 0.1398, 0.4399], ["O", "4e", 0.4342, 0.2038, 0.7181]], "relaxed_in": "r²SCAN+U (U = 2.5 eV on Fe)", "starting_structure": "a measured one from the Crystallography Open Database"}, "values": {"gap_slope_with_pressure_meV_per_GPa": 37.6, "gap_slope_with_log_volume_eV": -2.43, "least_direct_gap_slope_with_log_volume_eV": -2.48, "log_moment_slope_with_log_volume": 0.0, "hydrostatic_bulk_modulus_GPa": 64.6}, "ground_state": {"method": "r²SCAN+U", "program": "dft", "energy_above_hull_meV_per_atom": 0, "band_gap_eV": 2.94, "magnetic_order": "antiferromagnetic"}, "notes_on_the_results": {"notes": ["With 2% less and more volume (steps of 0.02 in ln V), and the shape and atoms relaxed, in the same magnetic order, the pressure changes by +1.32 and −1.27 GPa, which is a bulk modulus of 64.6 GPa. Each 1% of volume changes a by 0.34%, b by 0.30% and c by 0.53%, and the angles too.", "The r²SCAN+U gap changes by +45 meV when squeezed and by −52 meV when stretched, so dE/d ln V is −2.43 eV and dE/dP is 37.6 meV per GPa.", "The least direct gap changes by +46 meV when squeezed and by −54 meV when stretched, so its dE/d ln V is −2.48 eV and its dE/dP is 38.5 meV per GPa.", "The integral of the spin density's size, which is 0.41 μB per atom, changes by +0.01% when squeezed and by −0.01% when stretched, so d ln m/d ln V is 0.00.", "The remaining notes are on the crystal's structure and ground state.", "The crystal's relaxation moved far from the starting structure."]}, "run_times": {"this_property": ["r²SCAN+U relaxation in a fixed cell, 9 runs (48 atoms, 84 k-points, spin-polarised): from 81 s (4 steps) to 2.7 min (7 steps) on 16 vCPUs (AMD EPYC), summing to 17 min.", "r²SCAN+U single point with band energies, 3 runs (48 atoms, 84 k-points, bands at 95 k-points, spin-polarised): 79 s to 1.9 min each on 16 vCPUs (AMD EPYC), summing to 4.6 min.", "Together these used 5.8 vCPU-hours."]}}